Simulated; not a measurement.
{"formula": "PdPt6Sb2", "space_group": "Immm", "property": "electric field gradients and quadrupole couplings", "method": {"name": "r²SCAN", "program": "our DFT code", "known_error": "These runs use's own PAW data, which differ from the ground state's."}, "notes": ["The gradients are for atoms at rest. Vzz is the tensor's principal value of largest size. A coupling is the size of eQVzz/h, for the isotope's tabulated quadrupole moment Q (Stone, IAEA, INDC(NDS)-0833, 2021). A site's number counts its element's sites in the structure's order.", "Spin–orbit coupling is left out, which can move the gradients at and beside Pt and Sb. In our tests it moved some heavy elements' by next to nothing, and Bi's in Bi₂Se₃ by over half."], "caution": "Some of these results are doubtful; see the notes after them.", "values": {"sites": {"Pd": {"Vzz_1e21_V_per_m2": -2.1, "asymmetry": 0.41, "isotope": "105Pd", "quadrupole_coupling_size_MHz": 33.5, "highest_NQR_line_MHz": 9.74}, "Pt1": {"Vzz_1e21_V_per_m2": -7.72, "asymmetry": 0.48, "Vzz_axis": "along c (towards a neighbouring Pd)"}, "Pt2": {"Vzz_1e21_V_per_m2": 5.83, "asymmetry": 0.82, "Vzz_axis": "along a"}, "Sb": {"Vzz_1e21_V_per_m2": -18.6, "asymmetry": 0.26, "isotope": "121Sb", "quadrupole_coupling_size_MHz": 244, "highest_NQR_line_MHz": 72.2}}}, "structure": {"cell": {"a": 4.106, "b": 5.716, "c": 13.359}, "sites": [["Pd", "2a", 0, 0, 0], ["Pt", "4i", 0, 0, 0.2104], ["Pt", "8l", 0, 0.2595, 0.3988], ["Sb", "4j", 0.5, 0, 0.3435]], "relaxed_in": "r²SCAN", "starting_structure": "a calculated one from the Alexandria database"}, "ground_state": {"method": "r²SCAN", "program": "our DFT code", "energy_above_hull_meV_per_atom": 115, "magnetic_order": "none"}, "notes_on_the_results": {"notes": ["By Löwdin's projections in our DFT code, Pt1's d orbitals hold 9.12 electrons, and dxy + dx²−y² − (dxz + dyz)/2 − dz² is +0.06, with z along the axis of Vzz; Pt2's d orbitals hold 9.07 electrons, and dxy + dx²−y² − (dxz + dyz)/2 − dz² is +0.05, with z along the axis of Vzz. These counts move charge from anions to cations, so they compare only between sites with like neighbours, and to about 0.03 electron. A positive imbalance makes Vzz more positive, but uneven p orbitals, which aren't counted, often outweigh it.", "The gradient at Pd, Pt1 and Pt2 is what is left of large parts that cancel. In our repeats of gradients over 0.3 × 10²¹ V/m² that passed our other checks, our DFT code's and VASP's sizes differed by over a quarter at 3 of 36 sites of Pd.", "At Pd and Sb, a coarser mesh of k-points may change the gradient by up to a quarter, or by 0.04 × 10²¹ V/m² where it is small.", "We haven't compared a gradient at Pt1 and Pt2 with measurement, so the known error doesn't cover it.", "Where the asymmetry is near 1, Vzz's sign and axis say little."]}, "run_times": {"this_property": ["Our DFT code, r²SCAN single point with electric field gradients (9 atoms, 2,560 k-points): 3.8 min on 4 vCPUs (Intel Xeon).", "Our DFT code, r²SCAN single point with electric field gradients on a coarser k-mesh as a check (9 atoms, 1,296 k-points): 2.9 min on 4 vCPUs (Intel Xeon).", "Our DFT code, r²SCAN single point (9 atoms, 560 k-points): 93 s on 4 vCPUs (Intel Xeon).", "Together these used 33 vCPU-minutes."]}}